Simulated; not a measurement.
{"property": "capture of carriers at a defect's level", "host": "monoclinic HfO₂", "formula": "HfO2", "space_group": "P2_1/c", "defect": "As on a site of Hf", "symbol": "As_Hf", "level": "(+1/0)", "series": ["Capture at the levels of As_Hf in monoclinic HfO₂", "Capture at the (+1/0) level of As_Hf in monoclinic HfO₂, alone and with a neighbouring defect", "Capture at the (+1/0) level of defects on a site of Hf in monoclinic HfO₂", "Capture at the (+1/0) level of As on a cation's site, in several hosts"], "method": "Every value is calculated by DFT, and not measured, in our plane-wave PAW DFT code. Each is under its method's name: the screened hybrid HSE06; DD-r²SCAN, which is r²SCAN with a share of 1/ε∞ = 0.22 of unscreened exact exchange; the middle-range hybrid HISS; or plain r²SCAN, whose gap is too narrow. The cell has 144 sites, on r²SCAN's lattice, with one mean-value k-point and smooth cutoffs centred on 510 eV (HSE06 and HISS) and 540 eV (DD-r²SCAN and r²SCAN). Each charge's start came from a search of many sites, shapes and spins in r²SCAN and HSE06. HSE06 relaxed those starts. To find two states that a downhill path joins, one charge's structure is then given the other charge and relaxed. Each method relaxed both states at those spins, and followed each along the line through the minima, with closed shells kept unpolarised. Lower electronic states were searched for at both minima's structures, and not at the other points. The points take a looser SCF tolerance than the default, which moved a test's energy by under 0.2 meV. Where the carrier leaves its orbital on the defect, the difference of the two curves is extended as a straight line. Levels have Kumagai and Oba's correction (Phys. Rev. B 89, 195205), and count from that method's own band edges. The ions beyond the cell are added, as a second vibration that a point charge displaces, to the relaxation energies, Huang–Rhys factors, light, barriers and cross-sections. Cross-sections follow Alkauskas, Yan and Van de Walle (Phys. Rev. B 90, 075202), on each method's anharmonic curves. All take HSE06's electron–phonon coupling with the bands within 26 meV of the edge, uncorrected for the cell's charge, and a point charge's Sommerfeld factor at HSE06's harmonic mean mass. That analysis is by our own code. There is no spin–orbit coupling, dispersion term, vibrational entropy or narrowing of the gap by vibrations.", "lab_check": {"result": "This kind missed most of the marks that were set before it was compared with measurements. Only its levels passed. The figures are HSE06's, mostly for Si, Ge and GaN, and no gate oxide or silicon nitride was checked.", "levels": "Passed in HSE06 and DD-r²SCAN, and missed in the other two. 55 of 57 were found, and missed by 0.13 eV on average (10% of the gap), and by up to 0.67. DD-r²SCAN's missed by 0.13, HISS's by 0.18 and r²SCAN's by 0.28. Differences within a host missed by 0.14 eV, which is 90% of their mean size, though those over 0.2 eV had the right sign in 93% of pairs. The only three in oxides (Ga₂O₃ and ZnO) were all about 0.4 eV too shallow (34 to 71% of their depth). HSE06's gaps of GaN and AlN are 8% too narrow, and the other hybrids' 5 to 16% too wide. Oxides' gaps may be further off.", "relaxation_energies": "Missed. 20 were too large by 0.17 eV on average (53% of the measured mean), as an offset and not a factor, and the other hybrids' were larger still. In GaN about 0.07 eV of that comes from how the measured ones are defined. Changes within a host were good to 28%, and those over 0.1 eV had the right sign in 96% of pairs. Ten phonon energies were 37% too low, largely as they leave out the ions beyond the cell.", "light": "Missed. All 16 energies were too low, by 0.45 eV on average (17%; DD-r²SCAN's missed by 12% and HISS's by 11%) and by up to 1.3 in ZnO, though changes over 0.2 eV within a host all had the right sign. Ten widths in GaN were within 11% on average, but their order was unreliable.", "cross_sections": "Missed badly. 30 of 44 got a value. The 16 that release under three times their relaxation energy were off by a median factor of 10, and by up to 10⁵. The other 14 were off by a median factor of about 6,000, and by up to 10¹⁰ or more, nearly all too low, as were all 7 at attractive centres.", "barriers": "Missed. The cross-sections' own had a value for only 11, which missed by 0.02 eV on average, or as much as their size. Of the 16 classical barriers on the curves, 8 were under 0.1 eV, and the rest were 0.12 to 2.3 eV. So a high barrier or a small cross-section here doesn't show that the real capture is slow."}, "known_error": "A random sample, of 69 levels of 25 defects, was repeated in HSE06 in a cell about twice as large, at one k-point. In gaps over 2 eV the levels moved by 0.3% of the gap on average, the relaxation energies by 1.5% of their mean and the barriers by 5% of theirs. In narrower gaps those were 1.3%, 7% and 27%, the last mostly in a few cases. Cross-sections typically moved under twofold, but at worst by over 10⁵ (in Ge). By the later, fuller set of those repeats, about one in nine distances between the minima, and one in seven Huang–Rhys factors, moved by 10% or more. Searching 26 crossings in all coordinates changed their barriers by about 20% of their mean, and lowered 5 by over 0.1 eV. In a small cell, VASP's HSE06 repeated 172 sums of the two relaxation energies to 0.3% of their mean in the wider gaps, and to 0.5% in the narrower. In one more it ended in another electronic state, and was 55% higher. A barrier that rests on an extended curve is rough. Searching 47 defects again, with three times the random moves, found a state that was over 0.1 eV lower at 5 of their 154 stable charges (3%), all in oxides.", "definitions": "Q is the mass-weighted distance along the straight line from the higher charge's minimum (x = 0) to the lower's (x = 1). A charge's relaxation energy is its energy at the other's structure above its own minimum. Its phonon energy is from the cell's curvature along Q about that minimum, and its Huang–Rhys factor counts the phonons in its relaxation. A barrier on the curves is the least classical energy at which the two states meet, with the carrier at its band's edge. Tunnelling or a crossing off the line can make a real activation energy far lower, and a repulsive centre's field adds to it. Marcus's is (released − λ)²/4λ, for the mean relaxation energy λ, where the two are within twofold. A capture is inverted if it releases more than the final charge's relaxation energy. Light's energies are vertical ones, between the level and that band's edge. They're given where they lie in the gap and both charges keep the carrier on the defect, and don't show that it glows. A width is at half height, for a Gaussian. It takes one vibration along the line for all those in the cell, and so is narrower than they would give wherever soft and stiff ones both take part. A cross-section is for direct capture by many phonons alone, into one final structure, and is the coefficient over √(3kT/m), with the density-of-states mass. It leaves out capture through excited or hydrogen-like states, other vibrations, Auger capture and light, so a real one can be far larger. The carrier is taken to be in its band, though many oxides trap holes by themselves. A host's atom between the sites, with an empty site beside it, has sometimes just swung aside by about 1 Å, with its bonds whole. A small v is a vacancy.", "notes_with_values_in_HSE06_unless_they_name_another_method": ["In this host HSE06 traps a hole with no defect, about 0.11 eV from its band's edge. So a defect binds one only by as much as its level is deeper than that.", "Some of these results are doubtful; see the notes after them."], "band_gap_eV": {"HSE06": 5.72, "DD-r²SCAN": 6.58, "HISS": 6.58, "r²SCAN": 4.59}, "level_above_valence_band_eV": {"HSE06": 2.82, "DD-r²SCAN": 3.21, "HISS": 3.44, "r²SCAN": 1.91}, "distance_between_the_minima_u½Å": {"HSE06": 4.79, "DD-r²SCAN": 5.19, "HISS": 5.26, "r²SCAN": 4.61}, "longest_move_of_an_atom_Å": {"HSE06": 0.5, "DD-r²SCAN": 0.54, "HISS": 0.56, "r²SCAN": 0.46}, "part_of_each_relaxation_energy_from_ions_beyond_the_cell_eV": 0.28, "states": [{"charge": 1, "net_spin_μB": 0, "structure_in_HSE06": "One As lies on a 7-fold site of Hf, with 6 O at 1.80 to 2.04 Å.", "relaxation_energy_eV": {"HSE06": 2.04, "DD-r²SCAN": 2.18, "HISS": 2.38, "r²SCAN": 1.71}, "phonon_energy_meV": {"HSE06": 37, "DD-r²SCAN": 38, "HISS": 40, "r²SCAN": 35}, "Huang_Rhys_factor": {"HSE06": 50.0, "DD-r²SCAN": 53.0, "HISS": 56.0, "r²SCAN": 44.0}}, {"charge": 0, "net_spin_μB": 1, "structure_in_HSE06": "One As lies 0.37 Å from a 7-fold site of Hf, with 4 O at 1.79 to 2.26 Å.", "relaxation_energy_eV": {"HSE06": 2.18, "DD-r²SCAN": 2.41, "HISS": 2.5, "r²SCAN": 2.05}, "phonon_energy_meV": {"HSE06": 27, "DD-r²SCAN": 27, "HISS": 28, "r²SCAN": 26}, "Huang_Rhys_factor": {"HSE06": 74.0, "DD-r²SCAN": 83.0, "HISS": 84.0, "r²SCAN": 71.0}}], "electron_capture": {"reaction": "As_Hf(+1) + e⁻ → As_Hf(0)", "centre": "attractive", "energy_released_eV": {"HSE06": 2.9, "DD-r²SCAN": 3.37, "HISS": 3.13, "r²SCAN": 2.68}, "barrier_rests_on_an_extended_curve_in": "HSE06, DD-r²SCAN, HISS and r²SCAN", "barrier_on_the_curves_eV": {"r²SCAN": 0.09}, "Marcus's_barrier_eV": {"HSE06": 0.07, "DD-r²SCAN": 0.13, "HISS": 0.05, "r²SCAN": 0.09}, "emitted_light_eV": {"HSE06": 0.72, "DD-r²SCAN": 0.96, "HISS": 0.63, "r²SCAN": 0.63}, "its_width_at_0_K_eV": {"HSE06": 0.56, "DD-r²SCAN": 0.56}, "absorbed_light_that_frees_the_carrier_eV": {"HSE06": 4.94, "DD-r²SCAN": 5.54, "HISS": 5.52, "r²SCAN": 4.39}, "doubts_on_the_cross_section": "With the coupling at As_Hf(+1) instead, HSE06 gives 4.9e-15 cm². An attractive centre often captures much faster through its hydrogen-like states.", "direct_multiphonon_cross_section_at_300_K_cm²": {"HSE06": 3.6e-16, "DD-r²SCAN": 4.5e-17, "HISS": 8.1e-16, "r²SCAN": 6.9e-16}, "its_range_among_the_hybrids_in_decades": 1.3, "in_HSE06": {"coupling_eV_per_u½Å": 0.0036, "coupling_taken_at": "As_Hf(0)", "Sommerfeld_factor_at_300_K": 10.0, "coefficient_at_300_K_cm³_per_s": 3.4e-09, "cross_section_cm²": {"150 K": 4.1e-16, "450 K": 4.1e-16}, "its_activation_energy_near_300_K_eV": 0.0}}, "hole_capture": {"reaction": "As_Hf(0) + h⁺ → As_Hf(+1)", "centre": "neutral", "energy_released_eV": {"HSE06": 2.82, "DD-r²SCAN": 3.21, "HISS": 3.44, "r²SCAN": 1.91}, "barrier_on_the_curves_eV": {"r²SCAN": 0.01}, "Marcus's_barrier_eV": {"HSE06": 0.06, "DD-r²SCAN": 0.09, "HISS": 0.1, "r²SCAN": 0.0}, "emitted_light_eV": {"HSE06": 0.78, "DD-r²SCAN": 1.04, "HISS": 1.06, "r²SCAN": 0.19}, "its_width_at_0_K_eV": {"HSE06": 0.5, "DD-r²SCAN": 0.49, "HISS": 0.51}, "absorbed_light_that_frees_the_carrier_eV": {"HSE06": 5.0, "DD-r²SCAN": 5.62, "HISS": 5.95, "r²SCAN": 3.95}, "direct_multiphonon_cross_section_at_300_K_cm²": {"HSE06": 4e-18, "DD-r²SCAN": 1.9e-19, "HISS": 2e-19, "r²SCAN": 2.1e-16}, "its_range_among_the_hybrids_in_decades": 1.3, "in_HSE06": {"coupling_eV_per_u½Å": 0.0018, "coupling_taken_at": "As_Hf(+1)", "Sommerfeld_factor_at_300_K": 1.0, "coefficient_at_300_K_cm³_per_s": 2.7e-11, "cross_section_cm²": {"150 K": 2.3e-18, "450 K": 7.1e-18}, "its_activation_energy_near_300_K_eV": 0.03}}, "agreement_between_methods": {"the_level_lies": {"in the gap's lower half": "HSE06, DD-r²SCAN and r²SCAN", "in the gap's upper half": "HISS"}, "the_lower_barrier_on_the_curves_is": {"the electron's": "HSE06, DD-r²SCAN and HISS", "the hole's": "r²SCAN"}, "the_electron's_capture_is": {"inverted": "HSE06, DD-r²SCAN, HISS and r²SCAN"}, "the_hole's_capture_is": {"inverted": "HSE06, DD-r²SCAN, HISS and r²SCAN"}, "range_of_λ_among_the_hybrids_as_percent_of_its_mean": 15}, "atoms_in_HSE06": {"orbital_that_takes_the_carrier": "By Löwdin's projections at x = 0.4 and one k-point, which can make like atoms differ, it has 36% on As1 (mostly s), 12% on O4 (mostly p), 10% on O5 (mostly p), 6% on O2 (mostly p) and 5% on O1 (mostly p), and 2% on the half of the atoms that is furthest from the defect.", "bonds_and_near_distances_that_change_most_Å_from_+1_to_0": ["O4–As1 1.863 → 2.470", "O4–Hf4 2.695 → 2.176", "O6–As1 2.038 → 2.399", "O5–As1 1.902 → 2.261", "Hf1–O5 2.394 → 2.204", "O4–Hf3 2.264 → 2.117"], "columns": "atom | place at x = 0, in Å from the defect's middle | move to x = 1, in Å | moments at x = 0 and 1, in μB | Bader charges likewise", "nearest_atoms": ["As1 | 0.00 0.00 0.00 | 0.18 -0.15 -0.01 | 0.00 0.34 | 2.88 2.29", "O1 | 1.49 1.00 0.11 | 0.11 -0.07 -0.04 | 0.00 0.08 | -1.31 -1.31", "O2 | 0.85 -1.35 -0.88 | 0.14 -0.14 0.00 | 0.00 0.09 | -1.32 -1.31", "O3 | 0.61 -0.67 1.62 | 0.04 -0.06 0.00 | 0.00 0.04 | -1.32 -1.32", "O4 | -0.74 0.99 -1.39 | -0.05 0.40 -0.29 | 0.00 0.12 | -1.31 -1.32", "O5 | -1.49 -1.05 0.55 | -0.15 -0.17 0.23 | 0.00 0.12 | -1.33 -1.33", "O6 | -1.08 1.40 1.01 | -0.14 0.10 0.01 | 0.00 0.06 | -1.35 -1.34", "Hf1 | -0.53 -2.26 2.38 | -0.07 -0.02 0.03 | 0.00 0.01 | 2.78 2.78", "Hf2 | -2.77 0.36 1.97 | 0.03 -0.01 -0.02 | 0.00 0.01 | 2.77 2.77", "Hf3 | -2.30 2.45 -0.62 | 0.01 0.01 -0.02 | 0.00 0.01 | 2.77 2.77", "Hf4 | 0.37 2.96 -2.86 | -0.08 -0.06 0.04 | 0.00 0.01 | 2.75 2.77"]}, "curves_in_HSE06": {"columns": "x | Q in u½Å | the cell's energy in eV above its own minimum, of As_Hf(+1) | of As_Hf(0). Brackets mark a point that the curve leaves out, as one charge's electrons are changing their state there or before it, and a dash one that wasn't obtained.", "points": ["-0.62 | -2.97 | 2.659 | –", "-0.49 | -2.35 | 1.451 | –", "-0.35 | -1.68 | 0.641 | (3.376)", "-0.22 | -1.06 | 0.225 | (2.764)", "0.00 | 0.00 | 0.000 | 1.899", "0.20 | 0.96 | 0.125 | 1.225", "0.40 | 1.91 | 0.423 | 0.686", "0.60 | 2.87 | 0.819 | 0.304", "0.80 | 3.83 | 1.268 | 0.076", "1.00 | 4.79 | 1.752 | 0.000", "1.27 | 6.08 | 2.481 | 0.153", "1.53 | 7.32 | 3.352 | 0.644", "1.75 | 8.38 | 4.381 | 1.461", "1.95 | 9.34 | (5.698) | 2.666"]}, "host_crystal": {"primitive_cell_Å": ["5.1136 0.0000 -0.0068", "0.0000 5.1816 0.0000", "-0.8647 0.0000 5.2237"], "supercell_matrix": [[-1, 2, -1], [1, 2, 1], [2, -1, -1]], "nearest_image_Å": 12.4, "means_over_directions_in_r²SCAN": {"optical_permittivity": 4.55, "static_permittivity": 17.6, "mean_longitudinal_optical_phonon_meV": 83}, "masses_of_one_band_and_valley_in_HSE06": {"electron": {"density_of_states": 1.6, "harmonic_mean": 1.3}, "hole": {"density_of_states": 3.1, "harmonic_mean": 2.7}}}, "notes_on_the_results": {"notes_with_values_in_HSE06_unless_they_name_another_method": ["As_Hf(0) is never the lowest charge (a negative U), by at least 0.47 eV: +1 and -1 are equal at 2.35 eV from the valence band's edge."]}, "run_times": ["HSE06 relaxation and search for lower electronic states in our DFT code, 3 runs (144 atoms): 31 to 37 s each on one H200.", "HSE06 in our DFT code: both charges' relaxations, the points of both curves, and the searches for lower electronic states (144 atoms): 241 s on one H200.", "HSE06 relaxation of the perfect supercell, and band edges in the primitive cell, in our DFT code (144 atoms): 19 s on one H200.", "HSE06 electron–phonon couplings with the band edges in our DFT code (144 atoms): 148 s on one H200.", "DD-r²SCAN in our DFT code: both charges' relaxations, the points of both curves, and the searches for lower electronic states (144 atoms): 347 s on one H200.", "DD-r²SCAN relaxation of the perfect supercell, and band edges in the primitive cell, in our DFT code (144 atoms): 17 s on one H200.", "HISS in our DFT code: both charges' relaxations, the points of both curves, and the searches for lower electronic states (144 atoms): 334 s on one H200.", "HISS relaxation of the perfect supercell, and band edges in the primitive cell, in our DFT code (144 atoms): 49 s on one H200.", "r²SCAN in our DFT code: both charges' relaxations, the points of both curves, and the searches for lower electronic states (144 atoms): 1,015 s on 32 vCPUs (AMD EPYC).", "r²SCAN relaxation of the perfect supercell, and band edges in the primitive cell, in our DFT code (144 atoms): 20 s on 32 vCPUs (AMD EPYC)."]}